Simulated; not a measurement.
{"formula": "Fe2PS3", "space_group": "Pm", "property": "relaxed structure and formation energy", "method": {"name": "r²SCAN", "program": "dft", "known_error": "On magnetic metals in our tests, it missed measured formation enthalpies by 0.08 eV per atom and volumes by 2% on average. Its competing phases and elements may have used any of our builds. Put on one zero, their energies agreed within 0.13 meV per atom in nine of ten, but about one magnetic run in fifty ended in another state."}, "notes": ["A learned potential took the relaxation's first steps, and DFT finished it. No distortion of lower symmetry was looked for, except any that an order of spins or orbitals brings, so the crystal may be unstable against one.", "The hull is built from a list of measured and predicted phases of these elements, in the same method. Most of those were relaxed by a learned potential and then loosely by DFT, which in a few left the potential's cell as it was.", "In our tests the cohesive energies of 22 transition metals missed by 0.4 eV per atom on average, and a compound carries its elements' errors in proportion.", "The states at the Fermi level are averaged over about 0.1 eV.", "A label such as Fe1 counts that element's sites, in the structure's order.", "Our list of phases has no other structure of this formula, so none was compared.", "Without a U, r²SCAN can turn an insulating sulfide or selenide with moments into a metal, as r²SCAN did GaV₄S₈ in our tests, though most such metals had no gap in HSE06 either.", "r²SCAN can give a metal moments that are too large, or that the real one lacks, and can choose the wrong order."], "structure": {"cell": {"a": 4.535, "b": 3.284, "c": 5.467, "beta": 90.93}, "sites": [["Fe", "1a", 0, 0, 0], ["Fe", "1b", 0.4994, 0.5, 0.4999], ["P", "1a", 0.8105, 0, 0.37], ["S", "1a", 0.1818, 0, 0.6227], ["S", "1b", 0.2986, 0.5, 0.1231], ["S", "1b", 0.6975, 0.5, 0.8774]], "relaxed_in": "r²SCAN", "before_relaxation": {"source": "a calculated one from the Open Quantum Materials Database", "space_group": "Pm", "cell": {"a": 4.554, "b": 3.265, "c": 5.465, "beta": 91.15}, "sites": [["Fe", "1a", 0, 0, 0], ["Fe", "1b", 0.4989, 0.5, 0.5006], ["P", "1a", 0.8084, 0, 0.3692], ["S", "1a", 0.1821, 0, 0.6249], ["S", "1b", 0.296, 0.5, 0.1275], ["S", "1b", 0.6996, 0.5, 0.8746]]}}, "values": {"formation_energy_eV_per_atom": -0.481, "energy_above_hull_meV_per_atom": 26, "cohesive_energy_eV_per_atom": 4.08, "band_gap_eV": 0.0, "states_at_fermi_level_per_eV_per_atom": 0.1, "unenhanced_sommerfeld_coefficient_mJ_per_K2_per_mol_of_atoms": 0.23, "density_g_per_cm3": 4.87, "volume_Å3_per_atom": 13.57, "magnetic_order": "antiferromagnetic", "kind_of_order_is_decided_in_this_method": true, "net_moment_μB_per_formula_unit": 0.0, "dimensions_of_bonding": 3, "is_polar": true, "nearest_neighbours_Å": {"P–S": 2.16, "Fe–P": 2.21, "Fe–S": 2.23}, "neighbours": {"Fe1": "1 P at 2.21 Å and 5 S (3 at 2.23 and 2 at 2.24 Å) [FePS₅ octahedron, angles 85 to 95°]", "Fe2": "4 S (2 at 2.24 and 2 at 2.29 Å) and 2 P at 2.29 Å [FeS₄P₂ octahedron]", "P": "1 S at 2.16 Å and 3 Fe (1 at 2.21 and 2 at 2.29 Å)", "S1": "1 P at 2.16 Å and 3 Fe (1 at 2.23 and 2 at 2.29 Å)", "S2": "3 Fe (2 at 2.23 and 1 at 2.24 Å) and 1 S at 2.27 Å", "S3": "3 Fe at 2.24 Å and 1 S at 2.27 Å"}, "shortest_distances_of_other_pairs_Å": {"Fe–Fe": 3.28}, "lowest_mixture_of_other_formulas": [{"formula": "FeS2", "space_group": "Pnnm", "share_of_atoms": 0.5, "formation_energy_eV_per_atom": -0.518, "structure_is_from": "the Materials Project"}, {"formula": "FePS", "space_group": "P2_1/c", "share_of_atoms": 0.5, "formation_energy_eV_per_atom": -0.498, "structure_is_from": "our own calculations"}], "energy_above_that_mixture_meV_per_atom": 26}, "notes_on_the_results": {"notes": ["Through its 5 S, Fe1 shares edges with 2 Fe, and corners with 6 Fe (Fe–S–Fe 121°). Through its 4 S, Fe2 shares corners with 8 Fe (Fe–S–Fe 92 to 121°). That count leaves out P.", "The formation energy is relative to ferromagnetic bcc Fe, black P (measured enthalpies usually start from red P or else from white P, which lies higher) and orthorhombic S₈.", "The FeS₂ in the mixture lies 11 meV per atom below its usual form, which is in space group Pa-3 (COD 7700358).", "The relaxed crystal is itself among the listed phases, one from OQMD.", "It has no gap, as the valence and conduction bands overlap, by at least 0.47 eV."]}, "run_times": {"relaxation_and_ground_state": ["The learned potential PET-OMat, first guess at the structure, which DFT may not use (6 atoms): 11 s on 4 vCPUs (AMD EPYC).", "r²SCAN single point, 14 runs (6 atoms): from 8 s (540 k-points, light settings) to 31 s (504 k-points, spin-polarised, light settings) on 4 vCPUs, summing to 4.5 min.", "r²SCAN single point, 16 runs (spin-polarised): from 9 s (12 atoms, 280 k-points, light settings) to 26 s (24 atoms, 135 k-points, light settings) on 16 vCPUs (AMD EPYC), summing to 3.8 min.", "r²SCAN relaxation (6 atoms, 480 k-points, spin-polarised, 6 steps): 16 s on 16 vCPUs (AMD EPYC).", "r²SCAN single point with band energies, 2 runs (12 atoms, 528 k-points, spin-polarised): 18 s (bands at 27 k-points) and 36 s (bands at 365 k-points) on 16 vCPUs (AMD EPYC).", "Together these used 98 vCPU-minutes."]}}